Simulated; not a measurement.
{"step": "SiCl4* → SiCl3* + Cl*", "covered_by": "iPr-amd*, 2 in the cell, or 1.3 a nm²", "abbreviations": {"iPr-amd": "N,N'-diisopropylacetamidinate, C8H17N2"}, "face": "CoSi₂(111)", "about": "Part of a network of reactions for the thermal atomic layer deposition of CoSi2 on itself. The slab was cut from the crystal at rev-vdW-DF2's lattice (a = 5.349 Å), and is 10.7 Å thick, with its lowest 50% of atoms held and Si outermost. In rev-vdW-DF2 it had the lowest surface energy of 18 endings of 9 low-index faces that aren't polar, each in its smallest cell, at chemical potentials midway between those of the film's equilibria with its two neighbouring solids. In rev-vdW-DF2's tests of this slab with Cl, CO and an adatom, a finer k-mesh than the energies' moved an energy of adsorption by up to 0.02 eV (1.6%), a wider cell (where the site was the same) by 0.01 eV (1.2%), and more held layers by 0.09 eV (7.5%), where the percentages are of those energies' mean size.", "method": "Plane-wave PAW DFT in our DFT code. rev-vdW-DF2 made the structures and vibrations, from starts that learned potentials proposed, and r²SCAN+rVV10, optB88-vdW and RPBE are single points on those structures. optB88-vdW is close kin to rev-vdW-DF2, so their agreement shows little. RPBE has no dispersion, so it binds large fragments too weakly, to the slab and to each other. A star marks what is adsorbed. Energies are electronic, with no zero-point energy unless they say so. PET-MAD ran with D3 dispersion. The slab is Co48Si96, with its lowest 72 atoms held, in a cell of 1.49 nm² by 30 Å, with a dipole correction. Its k-mesh is 2×2 shifted for structures and 3×3 shifted for energies, which are extrapolated from a Gaussian smearing of 0.2 eV. Each energy had a search for lower electronic states. rev-vdW-DF2's also tested for a magnet, and the other methods have spin only where it found one. In a bond or a structure the slab's atoms are marked (s) and the layer's (l), and z is from the slab's highest atom under the layer alone. Atoms count as bonded within 1.22 times the sum of their covalent radii plus 0.1 Å, and hollows of different stacking aren't told apart. Wavenumbers are with the slab held still, so by the reduced mass the stretch of a bond to one of its atoms is too low, by up to about half where that atom is much the lighter. The layer is held still too, so the stretch of a heavy atom's bond to one of its light atoms can be several times too low. The layer's copies are spectators, and whatever the equation names is added to them. Every structure has that same count, which stay whole on the slab but are arranged anew, and its energy is taken against the layer alone, as its own search arranged it, which needn't be the lowest way. What is added can squeeze the spectators into the rest of a small cell, which can cost more than on a wide face at this coverage. Only a metal atom that is added, bare or in a complex, may bond to spectators, and not if one of its ligands is their like. Any other bond to one counts as another species, and so as another step. Whether such a layer would form, or last at a process's temperature, isn't tested here. Each reactant and product is at its lowest found, in a cell of its own with the whole layer. But SiCl4* was sought by landing the free molecule, so a lower form may lie behind a barrier. A path may pass through such a form, and the values still count from the given one.", "the_layer_alone_in_rev-vdW-DF2": {"copies_by_their_bonds": {"N to 1 Co; N to 1 Si": 2}}, "search": "The learned potential PET-MAD began 18 scans and 40 guesses with the bonds half made, tried tops in 96 further arrangements of the spectators, and refined the lowest. DFT tried 3 of its lowest paths, and a lower one may exist. Moves between sites, of the spectators too, are taken to be faster than the step.", "known_errors": ["Against 15 barriers of small molecules on Ru, Rh, Ir and NiAl, derived from measurements (three are those of functionals that match molecular beams, one of them RPBE), the mean absolute error was 0.41 eV (46% of the mean size) in rev-vdW-DF2, 0.50 (55%) in r²SCAN+rVV10, 0.35 (39%) in optB88-vdW and 0.16 (18%) in RPBE. On average rev-vdW-DF2 put the 7 from the gas 0.56 eV (77%) too low, the 5 splittings on the surface 0.29 eV (31%) too low and the 3 recombinations 0.28 eV (22%) too high. In rev-vdW-DF2, 29 differences between them of over 0.2 eV (0.87 on average) were 58% off, and 86% had the right sign. So rev-vdW-DF2 missed our pass mark (0.2 eV and 25%, with differences under 50% off and 85% right in sign). RPBE met it. Trends between faces are barely tested. No measured case had a halogen, a precursor or a large ligand, or was on Mo or a silicide.", "That check is of clean faces. Among spectators only two values were checked, water's binding among O on Ru and CO's barrier to burning among O on Rh (with 0.44 of a layer, against the measured 0.5), and the mean absolute error was 0.18 eV (20% of the mean size) in rev-vdW-DF2, 0.33 (37%) in r²SCAN+rVV10, 0.18 (21%) in optB88-vdW and 0.27 (30%) in RPBE. These are too few for a pass.", "A lower arrangement may exist. A fragment that is no step's reactant has seldom had such a start.", "Of 161 random states and tops on covered faces, a search twice as long from another seed found one lower by over 0.1 eV for 29 (18%), by 1.12 eV at most, and only a higher one for 25. It found one for 1 of the 2 that had none.", "In 14 random cases with no spin in the narrower cells, VASP's r²SCAN+rVV10 gave the saddles' heights over their two ends within 0.008 eV of this program's on average (1.0% of their mean size), and 0.04 eV at worst."], "outcome": "The top is a saddle that was converged on DFT's forces, with a negative curvature along its mode. DFT relaxations from its two sides gave the structures before and after it. Those could stop at 0.05 eV/Å, so either may be a shelf and no true minimum. The saddle's mode hardly changes the reacting Cl–Si distance, so it's mainly another motion, such as a turn, a slide or an approach to the slab.", "top_above_the_reactants_eV": {"covered": {"rev-vdW-DF2": 0.98, "r²SCAN+rVV10": 1.0, "optB88-vdW": 0.99, "RPBE": 2.19, "range": "1.21 eV, 94% of their mean size (0.02 eV without RPBE)"}, "clean": {"rev-vdW-DF2": 1.06, "r²SCAN+rVV10": 1.06, "optB88-vdW": 1.14, "RPBE": 1.4}}, "top_above_the_free_molecule_eV": {"covered": {"rev-vdW-DF2": 0.52, "r²SCAN+rVV10": 0.53, "optB88-vdW": 0.35, "RPBE": 2.46, "range": "2.11 eV, 219% of their mean size (0.18 eV without RPBE)", "signs": "agree"}, "clean": {"rev-vdW-DF2": 0.66, "r²SCAN+rVV10": 0.64, "optB88-vdW": 0.63, "RPBE": 1.62}}, "rise_of_the_top_from_the_clean_face_eV": {"rev-vdW-DF2": -0.14, "r²SCAN+rVV10": -0.11, "optB88-vdW": -0.27, "RPBE": 0.84, "range": "1.11 eV, 326% of their mean size (0.16 eV without RPBE)", "signs": "differ, but only by RPBE's"}, "rates": {"about": "By transition-state theory, at kT/h over the highest in free energy of the top and the two sides, with no tunnelling, diffusion or count of equivalent paths. Where two fragments meet, a constant is per site, and is to be multiplied by both coverages. The adsorbate's atoms vibrate harmonically on a rigid slab, with imaginary modes and those under 50 cm⁻¹ raised to that, which understates the entropy of what is loosely bound. They leave out the layer's own vibrations and the entropy of its arrangements. The products apart have no energy here, so no rise to them is counted.", "°C": [200, 300, 400], "forward": {"rev-vdW-DF2_zero_point_change_to_the_top_eV": -0.03, "rev-vdW-DF2_prefactor_over_the_top_at_300_°C_per_s": "1.2e+12", "log10_rate_constant_per_s": {"rev-vdW-DF2": [2.0, 3.8, 5.1], "r²SCAN+rVV10": [1.7, 3.6, 4.9], "optB88-vdW": [1.8, 3.7, 4.9], "RPBE": [-10.9, -6.9, -4.0], "range": [12.9, 10.7, 9.1], "range_without_RPBE": [0.3, 0.2, 0.2]}}, "from_the_gas": {"about": "Of an ideal gas that is trapped at every collision, and then either leaves or takes this step, on 15 sites a nm². It assumes a free way to where the path begins, which may be a ready hole in the layer, so the real chance may be orders of magnitude lower.", "collisions_per_site_and_s_at_10_Pa": [6200.0, 5600.0, 5200.0], "log10_chance_per_collision_if_the_way_in_is_free": {"rev-vdW-DF2": [-9.5, -8.3, -7.5], "r²SCAN+rVV10": [-9.6, -8.5, -7.6], "optB88-vdW": [-7.7, -6.9, -6.3], "RPBE": [-30.2, -25.4, -22.0], "range": [22.5, 18.5, 15.7], "range_without_RPBE": [1.9, 1.6, 1.3]}}}, "in_rev-vdW-DF2": {"apart": {"SiCl4*": "it lies clear of the slab", "Cl*": "Cl to 1 Si"}, "along_the_path": {"before": {"eV_against_the_top_on_the_structures_mesh": -0.78, "parting_Cl1–Si2_Å": 2.04, "bonded": "it lies clear of the slab"}, "top": {"eV_against_the_top_on_the_structures_mesh": 0.0, "parting_Cl1–Si2_Å": 2.13, "bonded": "Si to 1 Si"}, "after": {"eV_against_the_top_on_the_structures_mesh": -1.34, "parting_Cl1–Si2_Å": 3.97, "bonded": "Cl to 1 Si; Si to 1 Si"}}, "at_the_top": {"bonds_to_the_slab_Å": {"Si2–Si(s)": [2.79]}, "own_bonds_Å": {"Cl1–Si2": 2.13, "Si2–Cl3": 2.13, "Si2–Cl4": 2.16, "Si2–Cl5": 2.13}, "bader_charge_e": -0.56, "bader_charges_e": {"Cl1": -0.73, "Si2": 2.36, "Cl3": -0.73, "Cl4": -0.74, "Cl5": -0.72}, "work_function_eV": {"the_layer_alone": 3.42, "with_it": 4.08}, "wavenumbers_cm-1": "54i 31 31 73 75 83 119 131 162 220 225 287 375 463 473", "to_the_nearest_spectators_Å": ["Cl3–H(l) 2.70", "Cl1–H(l) 2.71"], "structure_Å": "Cl1 0.00 0.00 2.88; Si2 1.02 -1.87 2.87; Cl3 0.01 -3.75 2.87; Cl4 1.17 -1.88 5.03; Cl5 3.14 -1.86 2.65; Si(s) 0.67 -1.86 0.10; H(l) -2.53 -4.58 2.45; H(l) -2.53 0.85 2.45"}}, "notes": ["Some of the clean face's values are from a cell of another width.", "In RPBE the reactant lies above the free molecule at this structure, so barriers and rates from that state mean little there."], "run_times": ["a search for a fragment's layers with the learned potential PET-MAD (279 atoms): 5,493 s on 16 vCPUs (AMD EPYC).", "anneals by molecular dynamics, and relaxations with a learned potential, and not DFT (198 atoms): 154 s on one shared H100.", "relaxations with a learned potential, and not DFT (198 atoms): 2 s on one shared H100.", "rev-vdW-DF2 relaxation of a slab in our DFT code, 4 runs (198 atoms): 214 to 551 s each on 16 vCPUs (AMD EPYC).", "rev-vdW-DF2 single point on a slab in our DFT code, with a search for lower electronic states, 3 runs (198 atoms): 85 to 1,160 s each on 16 vCPUs (AMD EPYC).", "a search for a fragment's poses with the learned potential PET-MAD (149 atoms): 877 s on 16 vCPUs (Intel Xeon).", "a search for a step's saddles with the learned potential PET-MAD, 2 runs (149 to 203 atoms): 1,832 to 7,313 s each on 16 vCPUs (AMD EPYC).", "a search for a fragment's poses among spectators with the learned potential PET-MAD (203 atoms): 1,033 s on 16 vCPUs (AMD EPYC).", "rev-vdW-DF2 search for a saddle and its ends in our DFT code, with the learned potential PET-MAD choosing the steps (203 atoms): 2,458 s on 16 vCPUs (Intel Xeon).", "r²SCAN+rVV10 single point on a slab in our DFT code, with a search for lower electronic states (198 atoms): 479 s on 16 vCPUs (Intel Xeon).", "optB88-vdW single point on a slab in our DFT code, with a search for lower electronic states (198 atoms): 148 s on 16 vCPUs (AMD EPYC).", "RPBE single point on a slab in our DFT code, with a search for lower electronic states (198 atoms): 284 s on 16 vCPUs (Intel Xeon).", "rev-vdW-DF2 single point on a slab in our DFT code, with a search for lower electronic states (203 atoms): 369 s on 32 vCPUs (AMD EPYC).", "r²SCAN+rVV10 single point on a slab in our DFT code, with a search for lower electronic states (203 atoms): 328 s on 32 vCPUs (AMD EPYC).", "optB88-vdW single point on a slab in our DFT code, with a search for lower electronic states (203 atoms): 66 s on 32 vCPUs (AMD EPYC).", "RPBE single point on a slab in our DFT code, with a search for lower electronic states (203 atoms): 69 s on 32 vCPUs (AMD EPYC).", "rev-vdW-DF2 force constants of an adsorbate by finite differences in our DFT code (203 atoms): 1,066 s on 16 vCPUs (AMD EPYC)."]}